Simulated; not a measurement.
{"formula": "YNpBr6", "space_group": "C2", "property": "magnetic ordering temperature, exchange couplings and magnons", "method": {"name": "r²SCAN+rVV10 fit to collinear orders' energies, with a classical Monte Carlo", "program": "The DFT code and UppASD 6.0.2", "known_error": "Our tests had too few crystals with such spins to give its error."}, "notes": ["These values belong to the calculated collinear order, which may well not be the real one, and another order would have others.", "The couplings are from the energies of collinear orders, with the relaxed crystal held. 16 runs were made, in cells of up to 32 atoms. The k-meshes have 10 to 24 points.", "The Curie–Weiss temperature is much rougher than an ordering temperature, and can have the wrong sign where couplings compete.", "With the same couplings, quantum spins S would have mean-field and Curie–Weiss temperatures (S + 1)/S times as large as these classical ones.", "The remaining notes are on the crystal's structure and ground state.", "A partly filled 5f shell has several states in r²SCAN, and a calculation can end in one that is up to 0.1 eV per atom above the lowest, with another gap and another ranking of the magnetic orders.", "The ground state's moments on neptunium are the spins alone, without the orbital moments that spin–orbit coupling brings. The real moments on neptunium, and their order, may be quite different, or they may vanish.", "r²SCAN puts the filled 5f levels of neptunium too high and the empty ones too low, so the real gap may be much wider than r²SCAN's, as it was by 1.5 to 2 eV in our tests of three dioxides.", "With spin–orbit coupling a gap in r²SCAN+rVV10 is usually too narrow, so it needn't be nearer the real one than the gap without.", "r²SCAN+rVV10 can choose the wrong magnetic order, or give one to a crystal that really has none."], "caution": "The crystal's structure or ground state is in some doubt; see the notes after the results.", "values": {"curie_temperature_K": null}, "structure": {"cell": {"a": 7.316, "b": 12.401, "c": 6.77, "beta": 110.78}, "sites": [["Y", "2a", 0, 0, 0], ["Np", "2a", 0, 0.3357, 0], ["Br", "4c", 0.2324, 0.163, 0.2552], ["Br", "4c", 0.2315, 0.9969, 0.7495], ["Br", "4c", 0.2504, 0.3426, 0.7506]], "relaxed_in": "r²SCAN+rVV10", "starting_structure": "a calculated one from the Open Quantum Materials Database"}, "ground_state": {"method": "r²SCAN+rVV10", "program": "dft", "energy_above_hull_meV_per_atom": 47, "magnetic_order": "ferromagnetic", "kind_of_order_is_decided_in_this_method": false}, "notes_on_the_results": {"notes": ["Because of the f moments of Np, none of the figures below is given as a value.", "They are fitted to E = −Σ J e·e over pairs of unit vectors, so a positive J favours parallel spins. There are 5 couplings, out to 8.9 Å, which take in those of longer bonds. Of the couplings, 1 is too small to tell from none, and taken as none. The fit misses the energies by 0.00 meV per spin, where those energies span 0.16 meV per spin. The spins are Np 4.0 μB, by the orders' net moments. Spin–orbit coupling is left out, and the functional describes the f moments of Np badly, so what follows may be far from the truth.", "The chief couplings in meV, each with the first atom's number of such neighbours: Np–Np +0.01 (2 at 6.77 Å), +0.03 (4 at 7.20 Å), +0.01 (2 at 7.32 Å), +0.02 (2 at 8.01 Å).", "All of one atom's couplings add up to: Np +0.17 meV.", "In the model this order is stable against every small turn, so no spiral, canting or other order lies lower.", "In a classical Monte Carlo (UppASD) it orders at 0.50 K, against 0.66 K in mean field. The Curie–Weiss temperature is +0.66 K for these classical spins.", "Magnons, by UppASD's linear spin-wave theory without anisotropy: their band is 0.16 meV wide, and the stiffness D of ħω = Dq² is 0.70 meV Å², the geometric mean of three principal values that run from 0.40 to 1.1. That is an exchange stiffness A of 0.00 pJ/m.", "The remaining notes are on the crystal's structure and ground state.", "The magnetic order is undecided, since the lowest states are too close to rank with confidence."]}, "run_times": {"this_property": ["r²SCAN+rVV10 single point, 16 runs (spin-polarised): from 56 s (16 atoms, 24 k-points) to 9.2 min (32 atoms, 12 k-points) on 16 vCPUs, summing to 50 min.", "UppASD, classical Heisenberg Monte Carlo temperature scan with the model's ground state and spin waves (1 spin and 5 couplings per cell, supercells of some thousands of spins): 22 s on 16 vCPUs (AMD EPYC).", "Together these used 13 vCPU-hours."]}}